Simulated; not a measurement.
{"formula": "Tm2CuB4O10", "space_group": "P2_1/c", "property": "orbital make-up of the electronic states", "method": {"name": "r²SCAN+U (U = 3 eV on Cu), with Löwdin's projections of the states", "program": "our DFT code", "known_error": "In our tests on eleven compounds of Cr to Ni, VASP's U, which acts on other orbitals than our DFT code's, gave the d states 1 to 9 points more of the valence edge, in one made the lowest empty state another band's, and moved the d states' centre up by up to 0.4 eV and the anion's p down by up to 0.6 in the five where those were compared, while another choice of orbitals often changes a share by 10 to 60% of itself."}, "notes": ["Our DFT code projects the states on free atoms' orbitals, made orthogonal by Löwdin's method, and our own script averages over energy, so counts and shares are approximate.", "A shell's centre is the mean energy of the middle 80% of its filled states, over all its element's atoms, and its marks are the means around their 10% and 90% points. Its count includes its share of the bonds, so a formally empty shell has one too.", "What a shell has below the lowest energy that is counted, as in the 2s bands of N, O and F, is left out, so its count can be short.", "Energies are from the valence-band top, and states are counted down to −12 eV. A shell may have gaps between its marks, so its centre is a mean and needn't be a level. Weight in a distant band can pull a mark far out, and the centre too.", "The U lowers the filled states of the shell that it acts on and raises the empty ones, so these figures depend on its size.", "The shares of the highest filled and the lowest empty state are means over any states that are degenerate with them. Those within 0.3 eV can differ, since a flatter band nearby can outweigh that state.", "The rest of the states lies in shells that aren't named, such as most elements' outer s, or in no orbital, as between the atoms. Most metals' empty p shells aren't projected on, so their neighbours' counts and shares take in part of that weight.", "The d shell of Tm is wide enough to take in part of the neighbours' states, so its weight in the filled states can be too high.", "The remaining notes are on the crystal's structure and ground state.", "Tm is calculated as trivalent, with its 4f electrons held in the core, so their moment and levels are left out. Its PAW file is pslibrary's, regenerated with an added f projector that was set by agreement with VASP.", "Tm's empty 4f level may really lie below the conduction band, and narrow the gap.", "In our tests on ten oxides and oxychlorides of divalent Cu, the gap in r²SCAN with a U missed measured ones by 0.4 eV on average, and was from 1.0 too narrow to 0.4 too wide.", "r²SCAN+U can choose the wrong magnetic order, or give one to a crystal that really has none."], "caution": "The crystal's structure or ground state is in some doubt; see the notes after the results.", "values": {"filled_shells": {"Tm 5d": {"electrons_per_atom": 1.2, "centre_eV": -3.44, "lower_mark_eV": -6.6, "upper_mark_eV": -1.2}, "Cu 3d": {"electrons_per_atom": 9.2, "centre_eV": -3.43, "lower_mark_eV": -5.8, "upper_mark_eV": -1.3}, "B 2p": {"electrons_per_atom": 1.0, "centre_eV": -5.8, "lower_mark_eV": -8.1, "upper_mark_eV": -3.3}, "O 2p": {"electrons_per_atom": 4.9, "centre_eV": -3.47, "lower_mark_eV": -7.2, "upper_mark_eV": -0.8}}, "shares_within_0.3_eV_of_the_valence_band_top_percent": {"O 2p": 76, "Cu 3d": 20, "Tm 5d": 1, "the rest": 2}, "shares_within_0.3_eV_of_the_conduction_band_bottom_percent": {"Cu 3d": 67, "O 2p": 28, "B 2p": 1, "Tm 5d": 1, "the rest": 4}, "shares_of_the_highest_filled_state_percent": {"O 2p": 76, "Cu 3d": 21, "Tm 5d": 1, "the rest": 2}, "shares_of_the_lowest_empty_state_percent": {"Cu 3d": 67, "O 2p": 26, "B 2p": 1, "the rest": 5}, "other_spins_edge_below_the_valence_band_top_eV": 0.12, "other_spins_edge_above_the_conduction_band_bottom_eV": 3.39, "top_and_bottom_have_opposite_spins": false}, "structure": {"cell": {"a": 4.52, "b": 7.174, "c": 9.261, "beta": 90.25}, "sites": [["Tm", "4e", 0.0021, 0.1027, 0.665], ["Cu", "2a", 0, 0, 0], ["B", "4e", 0.4639, 0.731, 0.0803], ["B", "4e", 0.469, 0.0973, 0.163], ["O", "4e", 0.2144, 0.5903, 0.3338], ["O", "4e", 0.2321, 0.6088, 0.0404], ["O", "4e", 0.3218, 0.59, 0.6393], ["O", "4e", 0.336, 0.1644, 0.3012], ["O", "4e", 0.3519, 0.2205, 0.0473]], "relaxed_in": "r²SCAN+U (U = 3 eV on Cu)", "starting_structure": "a measured one from the Crystallography Open Database"}, "ground_state": {"method": "r²SCAN+U", "program": "our DFT code", "energy_above_hull_meV_per_atom": 0, "magnetic_order_without_4f_moments": "ferromagnetic", "kind_of_order_is_decided_in_this_method": false}, "notes_on_the_results": {"notes": ["The remaining notes are on the crystal's structure and ground state.", "The magnetic order is undecided, since the lowest states are too close to rank with confidence.", "The electrons with a U may settle in several states, and this is the lowest that a search found in this cell."]}, "run_times": {"this_property": ["Our DFT code, r²SCAN+U single point with density of states (34 atoms, 72 k-points, 576-point k-mesh for the density of states, spin-polarised): 2.5 min on 16 vCPUs (AMD EPYC)."]}}